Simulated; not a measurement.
{"formula": "CaGaO(BO3)", "space_group": "Ccc2", "property": "point defect", "of": {"defect": "B vacancy"}, "method": {"name": "HSE06 supercell at one k-point, with the atoms held where r²SCAN left them after a search in PBEsol, and corrected for its size", "program": "VASP 6.6.1, with our DFT code for the band gap and the permittivities, and pydefect 0.10.1 for the correction"}, "notes": ["Charges from +3 to −3 were calculated, in a supercell of 84 atoms whose images lie 10.2 Å apart. There, at one mean-value k-point, away from Γ, VASP relaxed 46 defect structures with PBEsol, and then, with r²SCAN, the best at each charge that the defect held. A relaxation stops, often at its first step in the second functional, once it is predicted to gain under 4 meV more in the first or 8 meV in the second, and that gain is counted. One that runs out of steps may have up to 50 meV left. The size correction (after Kumagai and Oba) uses a static permittivity of 5.7 to 8.0 by axis.", "The remaining notes are on the crystal's structure and ground state.", "The gap in r²SCAN is typically 20 to 30% too narrow, by our tests."], "caution": "Some of these results are doubtful; see the notes after them.", "structure": {"cell": {"a": 8.302, "b": 15.485, "c": 5.846}, "sites": [["Ca", "8d", 0.1421, 0.0909, 0], ["Ga", "8d", 0.0178, 0.2941, 0.2731], ["B", "8d", 0.24, 0.3917, 0.5401], ["O", "8d", 0.0368, 0.2288, 0.0182], ["O", "8d", 0.129, 0.0569, 0.5735], ["O", "8d", 0.1528, 0.3701, 0.7333], ["O", "8d", 0.1971, 0.3641, 0.3229]], "relaxed_in": "r²SCAN", "starting_structure": "a measured one from the Crystallography Open Database"}, "values": {"stable_charges": null, "transition_levels": null}, "ground_state": {"method": "r²SCAN", "program": "our DFT code", "energy_above_hull_meV_per_atom": 10, "magnetic_order": "none"}, "notes_on_the_results": {"notes": ["VASP then ran HSE06 on seven of the defect's structures and on the perfect cell, with the atoms held. Those are the states that were stable in r²SCAN or might become so, and the hybrid hasn't tested any other charge. The valence-band top is the perfect cell's highest level, moved by r²SCAN's step from its k-point to the true top, and the gap of 5.9 eV is HSE06's by our DFT code.", "Its levels in HSE06 aren't settled, since not every run finished soundly.", "Counting from the valence-band top, the study from r²SCAN's energies, in the same gap, has (+2/+1) at 1.22 eV; (+1/0) at 2.52 eV; (0/−1) at 3.06 eV; (−1/−2) at 3.78 eV; (−2/−3) at 4.39 eV.", "These further numbers aren't settled. By HSE06's own states, at +2, +1, 0, −1, −2 and −3, (+2/+1) lies 1.25 eV above the valence-band top, (+1/0) lies 2.68 eV above the valence-band top, (0/−1) lies 2.58 eV below the conduction-band bottom, (−1/−2) lies 1.91 eV below the conduction-band bottom and (−2/−3) lies 1.42 eV below the conduction-band bottom."], "on_the_method": {"known_error": "This sort of defect wasn't checked systematically, but donors' levels deeper than 0.1 eV were 0.3 eV from measured ones on average, and anion vacancies' 0.5 eV."}}, "run_times": {"this_property": ["Our DFT code, r²SCAN single point (28 atoms, 24 k-points): 9 s on 4 vCPUs (Intel Xeon 6975P-C).", "Our DFT code, HSE06 single point with band energies (28 atoms, 24 k-points, bands at 1 k-point): 1.7 min on 16 vCPUs (AMD EPYC).", "Our DFT code, r²SCAN single point with band energies (28 atoms, 48 k-points, bands at 4 k-points): 30 s on 4 vCPUs (AMD EPYC).", "Our DFT code, r²SCAN DFPT Γ-point phonons, permittivity and Born charges with their ground state (28 atoms, 24 k-points, further k-points of its own for the field's response): 82 s on 16 vCPUs (AMD EPYC).", "pydefect, finite-size charge corrections, 55 runs: 1 to 4 s each on 4 vCPUs, summing to 2.1 min.", "Its runs, timed or not, include those on the perfect crystal, and the semilocal search for the defect's structures."]}}